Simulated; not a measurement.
{"formula": "Y3Au4", "space_group": "R-3", "property": "optical response and colour of a metal", "method": {"name": "r²SCAN", "program": "dft", "known_error": "In our tests on 21 metals, its reflectance near 633 nm missed the measured one by 4 percentage points in the median, but by 19 to 28 in copper, TiN and AuAl₂, and in an earlier test by 38 in VN."}, "notes": ["The spectrum is that of independent particles, without local fields or spin–orbit coupling. The free electrons' damping isn't calculated, but taken as 0.1 eV. The transitions between bands are smeared by 0.1 eV, and their lifetimes, which would smooth peaks and dips, are left out.", "A reflectance is a flat surface's at normal incidence, and the colour is that of its mirror reflection in daylight. They and ε are means over polarisations. The film is free-standing and has that mean ε, and the sunlight is AM1.5G. The sphere is far smaller than the wavelength, and a value for a range is a mean over photon energy.", "r²SCAN puts the filled d bands of Au too high, so any transitions from them begin too low, in a true metal by some tenths of an eV.", "The lowest plasmon is taken as the first energy at which ε₁ rises through zero with an ε₂ under 2, or under 5 if that zero is sharp. The strongest peak of energy loss can lie far higher. Over 8 eV ε₁ often grazes zero, so the plasmon can be many eV wide, and another zero could have counted. Its energy hasn't been tested against measurement."], "values": {"unscreened_plasma_energy_of_free_electrons_eV": 2.38, "polarisation_of_plasmon_and_onset": "none, as they are those of the mean ε", "lowest_plasmon_eV": 12.28, "interband_onset_eV": null, "reflectance_percent": {"450 nm": 40, "550 nm": 59, "633 nm": 66, "650 nm": 68}, "permittivity_at_633_nm": {"ε1": -9.7, "ε2": 11}, "interband_ε2": {"0.5 eV": 128, "0.75 eV": 82, "1 eV": 44, "1.25 eV": 27, "1.5 eV": 21, "2 eV": 11, "3 eV": 6.0, "5 eV": 7.4}, "plasmonic_quality_−ε1/ε2_at_633_nm": 0.86, "colour_CIELAB": {"L*": 81, "a*": 0, "b*": 19, "C*": 19}, "sunlight_absorbed_by_an_opaque_piece_percent": 36, "daylight_through_a_10_nm_film_percent": 42, "width_of_hyperbolic_range_eV": 0.0, "absorption_of_a_small_sphere_in_water_um2_per_um3": {"400 to 700 nm": 31, "700 to 1350 nm": 4.6}, "mean_interband_ε2_from_800_to_2500_nm": 55}, "structure": {"cell": {"a": 13.433, "c": 6.005}, "sites": [["Y", "18f", 0.0428, 0.2139, 0.2269], ["Au", "3a", 0, 0, 0], ["Au", "3b", 0, 0, 0.5], ["Au", "18f", 0.0552, 0.2728, 0.7094]], "relaxed_in": "r²SCAN", "starting_structure": "a guess, made by putting other elements into another crystal's structure, and relaxing or resizing it with learned potentials"}, "ground_state": {"method": "r²SCAN", "program": "dft", "energy_above_hull_meV_per_atom": 10, "magnetic_order": "none"}, "notes_on_the_results": {"notes": ["The free electrons' plasma energy is 2.38 eV (2.3 across c and 2.5 along c). The mean ε₁ first rises through zero at 0.11 eV, but with an ε₂ of 418 that is too damped to count as a plasmon. The lowest zero that is sharp, or has little loss, is the plasmon at 12.28 eV.", "Up to 8 eV, the mean ε₂ of the transitions between bands has a local peak of 7.7 at 4.7 eV. It is already over 1 at 0.3 eV, the lowest energy that is looked at, so no onset is given. A clear window, in which it stays under 1 just above the plasmon, is looked for only where the plasmon lies under 5 eV.", "At 633 nm, depending on the polarisation, it reflects 65% across c and 70% along c, a contrast of 5 points.", "Between 0.5 and 5 eV, a small sphere of it in water absorbs with its most prominent peak at 2.76 eV, where its cross-section for each volume is 44 μm² per μm³ and ε is −2.2 + 6.1i for the polarisation that absorbs most. By 5 eV that cross-section has risen further, to 54. The sphere's plasmon needs ε₁ near −3.5 and a small ε₂.", "From 2.87 eV to 3.19 eV, ε₁ is negative for one polarisation and positive for another, and that is the widest of several such stretches. But to count as hyperbolic it has to be larger in size than ε₂ in both, and no such range is 0.05 eV wide. Within that stretch it comes nearest at 3.02 eV, where ε is 0.95 + 6.1i across c and −0.95 + 6.0i along c."]}, "run_times": {"this_property": ["r²SCAN single point with independent-particle optics (14 atoms, 250 k-points, 228 bands, k·p interpolation between the k-points): 68 s on 16 vCPUs (AMD EPYC)."]}}